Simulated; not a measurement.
{"formula": "CsVO3", "space_group": "Pbcm", "property": "the gap in a hybrid made for molecules, with unscreened exchange at long range", "method": {"name": "a long-range corrected hybrid, starting from the crystal as relaxed in r²SCAN", "program": "dft", "settings": {"hybrid": "LC-wPBE"}, "run_in": "LC-ωPBE", "as_run": ["The DFT code calculated the crystal as relaxed in r²SCAN, with no atom moved, in LC-ωPBE, which has no exact exchange at short range and 100% at long range, on PBE."], "in_general": "CAM-B3LYP (Yanai et al., 2004) and LC-ωPBE (Vydrov and Scuseria, 2006) lack a crystal's screening. Spin–orbit coupling and zero-point motion are left out. Allowing for those, in our tests CAM-B3LYP's gaps were 1 to 3 eV too wide in semiconductors and main-group oxides, and LC-ωPBE's 4 to 5, reaching 5 and 7 with partly filled d shells. CAM-B3LYP was within about 1 eV in alkali halides and alkaline-earth fluorides. The DFT code gives the levels and the moments. Our own scripts find the band edges, taking levels between the k-mesh's points from a like hybrid of shorter range."}, "notes": ["The DFT code calculated the crystal as relaxed in r²SCAN, with no atom moved, in LC-ωPBE, which has no exact exchange at short range and 100% at long range, on PBE."], "values": {"band_gap_by_LC-ωPBE_in_eV": 10.32}, "structure": {"cell": {"a": 5.458, "b": 12.305, "c": 5.783}, "sites": [["Cs", "4d", 0.0859, 0.0977, 0.25], ["V", "4d", 0.4494, 0.8279, 0.25], ["O", "4c", 0.4588, 0.25, 0], ["O", "4d", 0.1514, 0.8471, 0.25], ["O", "4d", 0.4102, 0.4451, 0.25]], "relaxed_in": "r²SCAN", "starting_structure": "a measured one from the Crystallography Open Database"}, "notes_on_the_results": {"notes": ["Band gap (LC-ωPBE): 10.32 eV, indirect, from a point near k = (0.5, 0, 0.36) to the zone-boundary point k = (0.5, 0, 0). The least direct gap is 10.35 eV, at the zone-boundary point k = (0.5, 0, 0). r²SCAN's own gap is 3.49 eV, and its least direct gap is 3.50 eV. Here k is in the reciprocal axes of the conventional cell."]}, "run_times": {"this_calculation": ["LC-ωPBE single point (20 atoms, 18 k-points): 71 s on 16 vCPUs (Intel Xeon).", "The DFT code, double-range-separated hybrid single point with band energies (20 atoms, 18 k-points, bands at 7 k-points): 92 s on 16 vCPUs (AMD EPYC).", "Together these used 43 vCPU-minutes."]}}